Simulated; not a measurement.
{"formula": "NaYCu2P2", "space_group": "P-3m1", "property": "plasma frequency and Fermi velocity", "method": {"name": "r²SCAN", "program": "The DFT code and BoltzTraP2 26.3.1", "known_error": "In our tests on 28 metals, its plasma frequencies missed the measured ones by 13% in the median and were mostly too high, most of all in the magnets Fe and FeSn, at 1.7 and 2.6 times the measured."}, "notes": ["BoltzTraP2 interpolated the bands from 261 irreducible k-points. The sums over the Fermi surface are at 300 K, without spin–orbit coupling. The plasma frequency is Drude's, unscreened. All electrons are taken to have one mean free path λ, which isn't calculated. Correlations that make electrons heavier are left out."], "values": {"plasma_frequency_eV": 2.36, "rms_fermi_velocity_1e5_m_per_s": 5.74, "resistivity_times_mean_free_path_1e-16_ohm_m2": 53.8, "lowest_plasma_frequency_eV": 1.47, "highest_plasma_frequency_eV": 2.69, "resistivity_times_mean_free_path_along_best_axis_1e-16_ohm_m2": 43.9, "resistivity_times_mean_free_path_along_worst_axis_1e-16_ohm_m2": 97.4}, "structure": {"cell": {"a": 3.967, "c": 7.889}, "sites": [["Na", "1a", 0, 0, 0], ["Y", "1b", 0, 0, 0.5], ["Cu", "2d", "1/3", "2/3", 0.2561], ["P", "2d", "1/3", "2/3", 0.7293]], "relaxed_in": "r²SCAN", "starting_structure": "a calculated one, made by putting other elements into a structure from the Materials Project or the Crystallography Open Database and relaxing it with the learned potential PET-OMat"}, "ground_state": {"method": "r²SCAN", "program": "dft", "energy_above_hull_meV_per_atom": 0, "magnetic_order": "none"}, "notes_on_the_results": {"notes": ["The plasma frequency is 2.69 eV in the ab plane and 1.47 along c, with a root mean square of 2.36. On their own k-mesh, these sums have 0.12 states per eV and atom at the Fermi level.", "The resistivity times λ is 43.9 × 10⁻¹⁶ Ω m² in the ab plane and 97.4 along c, with a harmonic mean of 53.8."]}, "run_times": {"this_property": ["r²SCAN single point with band energies, 2 runs (6 atoms, 500 k-points): 6 s (bands at 100 k-points) and 7 s (bands at 261 k-points) on 4 vCPUs (AMD EPYC).", "r²SCAN single point with band energies (6 atoms, 500 k-points, bands at 320 k-points): 5 s on 16 vCPUs (AMD EPYC).", "BoltzTraP2, band interpolation and Boltzmann transport, 2 runs (6 atoms, 3 bands): 4 s (261 irreducible k-points) and 5 s (100 irreducible k-points) on 4 vCPUs (AMD EPYC).", "Together these used 2.8 vCPU-minutes."]}}